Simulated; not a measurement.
{"formula": "SrNiGa6", "space_group": "P4/mmm", "property": "Bader charges", "method": {"name": "r²SCAN, with Bader's analysis of the density", "program": "our DFT code", "known_error": "In our tests on over 100 crystals, our DFT code's and VASP's mean charges of an element differed by 0.01 e in the median, and by about 0.3 e at most, in perchlorates, where our DFT code's match a calculation with all the electrons."}, "notes": ["Sites are numbered by element in the order of the structure's list, and are given only where an element's atoms differ by 0.05 e or more.", "A Bader charge is not an oxidation state: in a salt it's usually smaller, and in an alloy it also counts how the atoms share the space.", "Our own script averages the atoms' charges, and gives any maximum of the density on a bond between two like atoms of a non-metal or metalloid to those atoms.", "Electrons between the atoms, as in an electride, count as an atom's unless the density has a maximum there."], "structure": {"cell": {"a": 4.271, "c": 8.014}, "sites": [["Sr", "1a", 0, 0, 0], ["Ni", "1b", 0, 0, 0.5], ["Ga", "2h", 0.5, 0.5, 0.1546], ["Ga", "4i", 0, 0.5, 0.3392]], "relaxed_in": "r²SCAN", "starting_structure": "a calculated one from the Open Quantum Materials Database"}, "values": {"mean_charges_e": {"Sr": 1.33, "Ni": -0.57, "Ga": -0.13}, "charges_of_unlike_sites_e": {"Ga1": -0.51, "Ga2": 0.06}, "mean_basin_volumes_Å3": {"Sr": 18.6, "Ni": 15.0, "Ga": 18.8}}, "ground_state": {"method": "r²SCAN", "program": "our DFT code", "energy_above_hull_meV_per_atom": 21, "magnetic_order": "none"}, "run_times": {"this_property": ["Our DFT code, r²SCAN single point with Bader charges (8 atoms, 576 k-points): 25 s on 4 vCPUs (AMD EPYC)."]}}